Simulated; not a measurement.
{"formula": "V2MoFe", "space_group": "P4/mmm", "property": "orbital make-up of the electronic states", "method": {"name": "r²SCAN, with Löwdin's projections of the states", "program": "our DFT code", "known_error": "In our tests on 61 crystals, our DFT code and VASP agreed within 0.05 eV on a centre and 1 point on a share nine times in ten, but another choice of orbitals often changes a share by 10 to 60% of itself, and typically moves a centre by 0.1 eV, or by 0.3 for an early metal's d and 0.7 for a metal's p."}, "notes": ["Our DFT code projects the states on free atoms' orbitals, made orthogonal by Löwdin's method, and our own script averages over energy, so counts and shares are approximate.", "A shell's centre is the mean energy of the middle 80% of its filled states, over all its element's atoms, and its marks are the means around their 10% and 90% points. Its count includes its share of the bonds, so a formally empty shell has one too.", "Energies are from the Fermi level, and states are counted down to −12 eV, or −17 for V 3d and Mo 4d. A shell may have gaps between its marks, so its centre is a mean and needn't be a level. Weight in a distant band can pull a mark far out, and the centre too.", "Densities of states are of both spins, and are converged to about 5%, except beside narrow peaks and in dips. Those at the Fermi level are averaged over about 0.1 eV, so beside a steep edge they take in its tail.", "The rest of the states lies in shells that aren't named, such as most elements' outer s, or in no orbital, as between the atoms. Most metals' empty p shells aren't projected on, so their neighbours' counts and shares take in part of that weight.", "The remaining notes are on the crystal's structure and ground state.", "r²SCAN puts the magnetic metals Cr, Fe and Co too low in energy beside many of their compounds, so one that has been made can seem unstable, most of all where that element is among its competing phases.", "r²SCAN can give a metal moments that are too large, or that the real one lacks, and can choose the wrong order."], "values": {"filled_shells": {"V 3d": {"electrons_per_atom": 3.9, "centre_eV": -2.0, "lower_mark_eV": -3.9, "upper_mark_eV": -0.6}, "Mo 4d": {"electrons_per_atom": 5.5, "centre_eV": -2.46, "lower_mark_eV": -4.2, "upper_mark_eV": -0.9}, "Fe 3d": {"electrons_per_atom": 6.7, "centre_eV": -2.77, "lower_mark_eV": -4.1, "upper_mark_eV": -1.0}}, "states_at_the_fermi_level_per_eV_per_atom": 0.62, "mean_states_per_eV_per_atom_in_ranges_from_the_fermi_level": {"−1.5 to 0 eV": 1.11, "−0.3 to 0 eV": 0.55, "0 to 0.3 eV": 0.68, "0 to 1.5 eV": 1.0}, "shares_at_the_fermi_level_percent": {"V 3d": 57, "Fe 3d": 18, "Mo 4d": 9, "the rest": 16}, "states_at_the_fermi_level_per_eV_per_atom_of_its_element": {"V 3d": 0.7, "Mo 4d": 0.23, "Fe 3d": 0.46}}, "structure": {"cell": {"a": 4.215, "c": 3.037}, "sites": [["V", "2e", 0, 0.5, 0.5], ["Mo", "1a", 0, 0, 0], ["Fe", "1c", 0.5, 0.5, 0]], "relaxed_in": "r²SCAN", "starting_structure": "a calculated one from the Open Quantum Materials Database"}, "ground_state": {"method": "r²SCAN", "program": "our DFT code", "energy_above_hull_meV_per_atom": 39, "magnetic_order": "ferrimagnetic"}, "notes_on_the_results": {"notes": ["Within 1.5 eV of the Fermi level the density of states, per eV and atom and averaged over about 0.1 eV, is highest (1.65) at −1.05 eV. Within 1.5 eV of the Fermi level it is lowest (0.52) at −0.25 eV.", "The remaining notes are on the crystal's structure and ground state.", "Another structure of this formula, one built by analogy with a form of V₂CrFe, in space group Fm-3m, lies 7 meV per atom below the crystal."]}, "run_times": {"this_property": ["Our DFT code, r²SCAN single point with density of states (4 atoms, 972 k-points, 5,632-point k-mesh for the density of states, spin-polarised): 50 s on 4 vCPUs (Intel Xeon)."]}}